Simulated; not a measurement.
{"formula": "Y2TeSe2", "space_group": "Immm", "property": "electronic permittivity and Born charges", "method": {"name": "HSE06 perturbation theory, with the ions held, on the structure from r²SCAN+rVV10", "program": "dft", "known_error": "In our tests of HSE06 on 19 crystals without moments, the electronic permittivity was typically 2% from the measured one, and at worst 35% too low."}, "notes": ["The indices and the reflectance, at normal incidence, hold well below the gap and above the vibrations, and the polarisability is by Clausius and Mossotti's relation. A single permittivity is a mean over directions, and the single index and the reflectance follow from the mean electronic permittivity. The principal indices are listed lowest first, and the birefringence is their spread.", "Tensors have x along a and y in the plane of a and b, and a Born tensor is that of the atom at its site's listed position, with a row for each direction of the field.", "The structure's stability wasn't tested in HSE06.", "The values leave out spin–orbit coupling.", "The remaining notes are on the crystal's structure and ground state.", "The gap in r²SCAN+rVV10 is typically 20 to 30% too narrow, by our tests.", "With spin–orbit coupling a gap in r²SCAN+rVV10 is usually too narrow, so it needn't be nearer the real one than the gap without."], "structure": {"cell": {"a": 4.225, "b": 5.631, "c": 13.301}, "sites": [["Y", "4i", 0, 0, 0.1658], ["Te", "2b", 0, 0.5, 0.5], ["Se", "4j", 0.5, 0, 0.3096]], "relaxed_in": "r²SCAN+rVV10", "starting_structure": "a calculated one, made by putting other elements into a structure from the Materials Project or the Crystallography Open Database and relaxing it with the learned potential PET-OMat"}, "values": {"electronic_permittivity": 6.51, "refractive_index": 2.55, "principal_refractive_indices": [2.471, 2.521, 2.657], "birefringence": 0.186, "reflectance_below_the_gap": 0.191, "electronic_polarisability_Å3_per_formula_unit": 24.5, "electronic_permittivity_tensor": [[7.06, 0, 0], [0, 6.1, 0], [0, 0, 6.35]], "born_charges_e": [{"site": "Y", "mean": 3.9, "tensor": [[4.2, 0, 0], [0, 3.96, 0], [0, 0, 3.55]]}, {"site": "Te", "mean": -2.61, "tensor": [[-3.7, 0, 0], [0, -0.71, 0], [0, 0, -3.42]]}, {"site": "Se", "mean": -2.6, "tensor": [[-2.35, 0, 0], [0, -3.6, 0], [0, 0, -1.84]]}]}, "ground_state": {"method": "r²SCAN+rVV10", "program": "dft", "energy_above_hull_meV_per_atom": 14, "magnetic_order": "none"}, "run_times": {"this_property": ["HSE06 single point (5 atoms, 36 k-points): 12 s on 16 vCPUs (Intel Xeon).", "HSE06 DFPT permittivity and Born charges with their ground state (5 atoms, 36 k-points, further k-points of its own for the field's response): 2.0 min on 16 vCPUs (Intel Xeon).", "Together these used 36 vCPU-minutes."]}}